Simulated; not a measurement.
{"formula": "SbSeBr", "space_group": "Pnma", "property": "band gap", "method": {"name": "HSE06, without phonons or spin–orbit coupling, but for the values that name the coupling", "program": "dft", "known_error": "In our tests on 150 semiconductors to which it gave 1 to 4 eV, HSE06 missed the measured gap by 0.3 eV on average, and was up to about 1 eV too narrow in ionic ones."}, "notes": ["HSE06's band edges were sought on its k-mesh, at points where the ground state's bands lie at or near their edges, and where its own levels pointed to a narrower gap. So a place that symmetry doesn't fix is usually taken from those bands, and is only rough.", "The change that spin–orbit coupling makes to the gap is from HSE06 made self-consistent with it.", "In our tests on 16 gaps under 4 eV, HSE06 with the coupling was 0.2 eV narrower than measured on average, and it can be 1 eV narrower in an ionic crystal.", "Coordinates of k are in the reciprocal axes of the conventional cell."], "structure": {"cell": {"a": 8.437, "b": 4.013, "c": 10.245}, "sites": [["Sb", "4c", 0.1168, 0.25, 0.1359], ["Se", "4c", 0.3254, 0.25, 0.4544], ["Br", "4c", 0.0207, 0.25, 0.6836]], "relaxed_in": "r²SCAN+rVV10", "starting_structure": "a calculated one from the Materials Project"}, "values": {"band_gap_eV": 1.89, "gap_type": "indirect", "valence_top_at": "near k = (0, 0.19, 0)", "conduction_bottom_at": "near k = (0.33, 0, 0.33)", "least_direct_gap_eV": 2.14, "least_direct_gap_at": "near k = (0.2, 0, 0.23)", "band_gap_with_spin_orbit_eV": 1.79, "least_direct_gap_with_spin_orbit_eV": 1.96}, "measured": ["Measured: band gap 1.84 eV (SbSI type)."], "ground_state": {"method": "r²SCAN+rVV10", "program": "dft", "energy_above_hull_meV_per_atom": 0, "band_gap_eV": 1.53, "band_gap_with_spin_orbit_eV": 1.44, "magnetic_order": "none"}, "run_times": {"this_property": ["HSE06 single point with band energies, 2 runs (12 atoms, bands at 3 k-points): 14 s (12 k-points) and 40 s (32 k-points) on 16 vCPUs (AMD EPYC).", "HSE06+SOC single point with band energies (12 atoms, 12 k-points, bands at 3 k-points): 79 s on 32 vCPUs (AMD EPYC).", "Together these used 57 vCPU-minutes."]}}